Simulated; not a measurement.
{"series": "Ions by the loss of CO from MH(CO)2, in the gas", "what_changes": "the central atom, M", "about": "These values are gathered from the members' own records, and the series may have further members that aren't given here. A pair of members is compared in the methods that have both. The methods disagree on it if two put it in opposite orders, each by more than any stated margin, and it's otherwise too close to tell if one is within that margin. Signs are counted likewise. A percentage is null where the mean size is within the margin. Agreement between methods doesn't show that they're right.", "quantities": [{"quantity": "the threshold at 0 K of dissociative ionisation, in eV", "methods_and_checks": ["A threshold is the least energy that an electron has to bring for the parts at rest, with no barrier or resonance calculated, and a negative one means that the step gives out energy. Single points in PySCF, in a triple-zeta basis with diffuse functions (quadruple zeta for CCSD(T)), on ωB97X-D3(BJ) structures, with a shared spin–orbit shift and, unless the value is vertical, zero-point energy. A member may never have been made. Each ion has the lowest form that any start reached. Other isomers weren't searched for, and may lie lower. The check that follows covers only the members that are marked as within it. On 16 measured thresholds of dissociative ionisation (of halomethanes, three hydrides and three carbonyls), ωB97M-V is off by a mean of 0.25 eV (2.1%), which passes the limit of 3% that was set beforehand, as do its trends."], "members": [{"member": "e⁻ + MoH(CO)2 → MoH(CO)⁺ + CO + 2 e⁻", "note": "CCSD(T) is unsure, since its triples move it by 0.79 eV for this value.", "ωB97M-V": 8.5, "PBE0-D3(BJ)": 9.01, "r²SCAN-D4": 9.29, "B2GP-PLYP-D3(BJ)": 9.08, "CCSD(T)": 8.76}, {"member": "e⁻ + MnH(CO)2 → MnH(CO)⁺ + CO + 2 e⁻", "note": "The methods disagree on the spin of MnH(CO)2: the triplet is lower in r²SCAN-D4 and B2GP-PLYP-D3(BJ), by up to 0.12 eV. The relaxed MnH(CO)2 is taken as the quintet in every method. In the reference determinant of B2GP-PLYP-D3(BJ), MnH(CO)2 is a mixture of spins (⟨S²⟩ is 6.59, against 6.00 for a pure quintet), which makes B2GP-PLYP-D3(BJ) less sure.", "ωB97M-V": 7.34, "PBE0-D3(BJ)": 7.64, "r²SCAN-D4": 8.04, "B2GP-PLYP-D3(BJ)": 7.07, "CCSD(T)": 7.18}, {"member": "e⁻ + FeH(CO)2 → FeH(CO)⁺ + CO + 2 e⁻", "note": "The methods disagree on the spin of FeH(CO)2: the doublet is lower in r²SCAN-D4 and B2GP-PLYP-D3(BJ), by up to 0.33 eV. The relaxed FeH(CO)2 is taken as the quartet in every method. CCSD(T) is unsure, since its triples move it by 0.66 eV for this value. Its own record has more doubts.", "ωB97M-V": 8.31, "PBE0-D3(BJ)": 8.66, "r²SCAN-D4": 9.29, "B2GP-PLYP-D3(BJ)": 8.36, "CCSD(T)": 8.42}, {"member": "e⁻ + RuH(CO)2 → RuH(CO)⁺ + CO + 2 e⁻", "ωB97M-V": 9.42, "PBE0-D3(BJ)": 9.8, "r²SCAN-D4": 10.05, "B2GP-PLYP-D3(BJ)": 9.87, "CCSD(T)": 9.63}, {"member": "e⁻ + CoH(CO)2 → CoH(CO)⁺ + CO + 2 e⁻", "note": "The methods disagree on the spin of CoH(CO)⁺: the doublet is lower in r²SCAN-D4, by up to 0.13 eV. The relaxed CoH(CO)⁺ is taken as the quartet in every method. CCSD(T) is unsure, since its triples move it by 0.82 eV for this value.", "ωB97M-V": 8.9, "PBE0-D3(BJ)": 9.25, "r²SCAN-D4": 9.97, "B2GP-PLYP-D3(BJ)": 9.54, "CCSD(T)": 9.24}, {"member": "e⁻ + RhH(CO)2 → RhH(CO)⁺ + CO + 2 e⁻", "ωB97M-V": 9.51, "PBE0-D3(BJ)": 9.87, "r²SCAN-D4": 10.14, "B2GP-PLYP-D3(BJ)": 10.05, "CCSD(T)": 9.82}, {"member": "e⁻ + IrH(CO)2 → IrH(CO)⁺ + CO + 2 e⁻", "ωB97M-V": 10.07, "PBE0-D3(BJ)": 10.52, "r²SCAN-D4": 10.75, "B2GP-PLYP-D3(BJ)": 10.61, "CCSD(T)": 10.35}], "agreement": {"margin": 0.05, "all methods": {"on_each_member's_sign": {"agree": 7, "disagree": 0}, "on_each_pair's_order": {"agree": 20, "disagree": 0, "too_close_to_tell": 1}}, "PBE0-D3(BJ) against ωB97M-V": {"on_each_member's_sign": {"agree": 7, "disagree": 0}, "on_each_pair's_order": {"agree": 21, "disagree": 0}, "mean_difference": 0.386, "mean_absolute_difference_as_percent_of_the_mean_size": 4.4, "mean_absolute_difference_in_changes_between_members_as_percent_of_their_mean_size": 7.5}, "r²SCAN-D4 against ωB97M-V": {"on_each_member's_sign": {"agree": 7, "disagree": 0}, "on_each_pair's_order": {"agree": 20, "disagree": 0, "too_close_to_tell": 1}, "mean_difference": 0.783, "mean_absolute_difference_as_percent_of_the_mean_size": 8.8, "mean_absolute_difference_in_changes_between_members_as_percent_of_their_mean_size": 18.5}, "B2GP-PLYP-D3(BJ) against ωB97M-V": {"on_each_member's_sign": {"agree": 7, "disagree": 0}, "on_each_pair's_order": {"agree": 21, "disagree": 0}, "mean_difference": 0.361, "mean_absolute_difference_as_percent_of_the_mean_size": 4.9, "mean_absolute_difference_in_changes_between_members_as_percent_of_their_mean_size": 33.7}, "CCSD(T) against ωB97M-V": {"on_each_member's_sign": {"agree": 7, "disagree": 0}, "on_each_pair's_order": {"agree": 21, "disagree": 0}, "mean_difference": 0.193, "mean_absolute_difference_as_percent_of_the_mean_size": 2.7, "mean_absolute_difference_in_changes_between_members_as_percent_of_their_mean_size": 17.1}}}, {"quantity": "the threshold at 0 K of dissociative attachment, with the electron on what remains, in eV", "methods_and_checks": ["A threshold is the least energy that an electron has to bring for the parts at rest, with no barrier or resonance calculated, and a negative one means that the step gives out energy. Single points in PySCF, in a triple-zeta basis with diffuse functions (quadruple zeta for CCSD(T)), on ωB97X-D3(BJ) structures, with a shared spin–orbit shift and, unless the value is vertical, zero-point energy. A member may never have been made. Each ion has the lowest form that any start reached. Other isomers weren't searched for, and may lie lower. Thresholds of attachment aren't checked against measurements."], "members": [{"member": "e⁻ + MoH(CO)2 → MoH(CO)⁻ + CO", "note": "The methods disagree on the spin of MoH(CO)⁻: the singlet is lower in B2GP-PLYP-D3(BJ), by up to 0.09 eV. The relaxed MoH(CO)⁻ is taken as the quintet in every method. In the reference determinant of B2GP-PLYP-D3(BJ), MoH(CO)⁻ is a mixture of spins (⟨S²⟩ is 6.49, against 6.00 for a pure quintet), which makes B2GP-PLYP-D3(BJ) less sure.", "ωB97M-V": 0.6, "PBE0-D3(BJ)": 0.82, "r²SCAN-D4": 0.96, "B2GP-PLYP-D3(BJ)": 1.18, "CCSD(T)": 0.63}, {"member": "e⁻ + MnH(CO)2 → MnH(CO)⁻ + CO", "note": "The methods disagree on the spin of MnH(CO)2: the triplet is lower in r²SCAN-D4 and B2GP-PLYP-D3(BJ), by up to 0.12 eV. The relaxed MnH(CO)2 is taken as the quintet in every method. In the reference determinant of B2GP-PLYP-D3(BJ), MnH(CO)2 is a mixture of spins (⟨S²⟩ is 6.59, against 6.00 for a pure quintet), which makes B2GP-PLYP-D3(BJ) less sure. Its own record has more doubts.", "ωB97M-V": -0.15, "PBE0-D3(BJ)": 0.16, "r²SCAN-D4": 0.25, "B2GP-PLYP-D3(BJ)": 0.11, "CCSD(T)": -0.05}, {"member": "e⁻ + FeH(CO)2 → FeH(CO)⁻ + CO", "note": "The methods disagree on the spin of FeH(CO)2: the doublet is lower in r²SCAN-D4 and B2GP-PLYP-D3(BJ), by up to 0.33 eV. The relaxed FeH(CO)2 is taken as the quartet in every method. In the reference determinant of B2GP-PLYP-D3(BJ), FeH(CO)2 is a mixture of spins (⟨S²⟩ is 4.09, against 3.75 for a pure quartet), which makes B2GP-PLYP-D3(BJ) less sure. Its own record has more doubts.", "ωB97M-V": -0.18, "PBE0-D3(BJ)": -0.02, "r²SCAN-D4": 0.07, "B2GP-PLYP-D3(BJ)": 0.14, "CCSD(T)": -0.43}, {"member": "e⁻ + RuH(CO)2 → RuH(CO)⁻ + CO", "note": "The methods disagree on the spin of RuH(CO)⁻: the singlet is lower in r²SCAN-D4, by up to 0.35 eV. The relaxed RuH(CO)⁻ is taken as the triplet in every method. In the reference determinant of B2GP-PLYP-D3(BJ), RuH(CO)⁻ is a mixture of spins (⟨S²⟩ is 2.17, against 2.00 for a pure triplet), which makes B2GP-PLYP-D3(BJ) less sure.", "ωB97M-V": 0.53, "PBE0-D3(BJ)": 0.91, "r²SCAN-D4": 1.21, "B2GP-PLYP-D3(BJ)": 0.67, "CCSD(T)": 0.46}, {"member": "e⁻ + CoH(CO)2 → CoH(CO)⁻ + CO", "note": "The double hybrid lies 0.64 eV outside the other functionals' range for this value. Either side may be wrong, as where one determinant describes a species badly. In ωB97M-V, CoH(CO)⁻ is a mixture of spins (⟨S²⟩ is 1.04, against 0.75 for a pure doublet), and no energy is corrected for that.", "ωB97M-V": -0.22, "PBE0-D3(BJ)": -0.07, "r²SCAN-D4": -0.09, "B2GP-PLYP-D3(BJ)": 0.57, "CCSD(T)": -0.37}, {"member": "e⁻ + RhH(CO)2 → RhH(CO)⁻ + CO", "ωB97M-V": 0.25, "PBE0-D3(BJ)": 0.51, "r²SCAN-D4": 0.63, "B2GP-PLYP-D3(BJ)": 0.37, "CCSD(T)": 0.29}, {"member": "e⁻ + IrH(CO)2 → IrH(CO)⁻ + CO", "note": "The spin–orbit shift, which is only rough for a transition metal's ions, is 0.32 eV for this value.", "ωB97M-V": -0.1, "PBE0-D3(BJ)": 0.26, "r²SCAN-D4": 0.36, "B2GP-PLYP-D3(BJ)": 0.1, "CCSD(T)": -0.06}], "agreement": {"margin": 0.05, "all methods": {"on_each_member's_sign": {"agree": 3, "disagree": 4}, "on_each_pair's_order": {"agree": 13, "disagree": 5, "too_close_to_tell": 3}}, "PBE0-D3(BJ) against ωB97M-V": {"on_each_member's_sign": {"agree": 4, "disagree": 2, "too_close_to_tell": 1}, "on_each_pair's_order": {"agree": 17, "disagree": 1, "too_close_to_tell": 3}, "mean_difference": 0.263, "mean_absolute_difference_as_percent_of_the_mean_size": 90.6, "mean_absolute_difference_in_changes_between_members_as_percent_of_their_mean_size": 27.6}, "r²SCAN-D4 against ωB97M-V": {"on_each_member's_sign": {"agree": 4, "disagree": 3}, "on_each_pair's_order": {"agree": 17, "disagree": 1, "too_close_to_tell": 3}, "mean_difference": 0.38, "mean_absolute_difference_as_percent_of_the_mean_size": 131.0, "mean_absolute_difference_in_changes_between_members_as_percent_of_their_mean_size": 49.3}, "B2GP-PLYP-D3(BJ) against ωB97M-V": {"on_each_member's_sign": {"agree": 3, "disagree": 4}, "on_each_pair's_order": {"agree": 14, "disagree": 3, "too_close_to_tell": 4}, "mean_difference": 0.344, "mean_absolute_difference_as_percent_of_the_mean_size": 118.7, "mean_absolute_difference_in_changes_between_members_as_percent_of_their_mean_size": 70.3}, "CCSD(T) against ωB97M-V": {"on_each_member's_sign": {"agree": 6, "disagree": 0, "too_close_to_tell": 1}, "on_each_pair's_order": {"agree": 18, "disagree": 0, "too_close_to_tell": 3}, "mean_difference": -0.0371, "mean_absolute_difference_as_percent_of_the_mean_size": 33.5, "mean_absolute_difference_in_changes_between_members_as_percent_of_their_mean_size": 36.0}}}]}